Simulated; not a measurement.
{"material": "TaSi₂ on CdS(0001)", "family": "semiconductors under one contact", "design": {"semiconductor": "CdS", "face": "(0001)", "contact": "TaSi2"}, "name": "TaSi₂ on CdS(0001)", "semiconductor": "CdS", "semiconductor_face": "(0001)", "contact": "TaSi2", "contact_structure": "CrSi₂ type", "contact_space_group": "P6_222", "spin": "none, so any magnetic order is left out", "terminating_element": null, "segregated_element": null, "method": "Periodic cells of alternating semiconductor and contact, each with two interfaces and its own orientation of the contact, which takes the strain. The learned potential PET-MAD chose each cell's endings and arrangement. Our DFT code then relaxed all but the semiconductor's middle in r²SCAN (PAW, 480 eV). A barrier joins r²SCAN's Fermi level to the bulk's HSE06 band edges through the electrostatic potential in that middle, with spin–orbit coupling in the valence edge. It is the named face's, and the interface energy is the mean of that face's and the opposite one's. The interface energy is against the bulk semiconductor and the strained contact, whose strain energy is the learned potential's, at the chemical potentials given, which are in the middle of any range that is left free, and against the pure element for any added atoms. That with no reservoir has each cell at the potentials that favour it least, of those that the two crystals allow. A relaxation has settled once its forces are under 0.12 eV/Å and the next step promises under 0.03 eV, or once they are under 0.35 eV/Å and two steps have gained under 0.03 eV.", "check_against_measurements": {"summary": "The calculated electron barriers were compared with 84 published values, for cleanly laid metals and a few silicides on 16 semiconductors, and their difference between two semiconductors under one contact was 0.42 eV off (root mean square), or 0.38 eV without two partly finished cases. Diamond, SiC, GaN and ZnO were then set aside, as their barriers had been 0.6 to 1.2 eV off in separate checks of changing the contact, and on the other eleven it was 0.30 eV off, against 0.58 eV for predicting none, with barriers that were 0.16 eV too low on average, and nearly 0.4 eV on ZnS, ZnTe and CdTe. The difference between two contacts on one III–V crystal was worse than predicting none, and so was that between two nitrides or other such compounds on Si or Ge. On Ge, counting a later comparison, six of the seven contacts that were calculated under 0.35 eV measure 0.49 to 0.60. The ordered alloys, InAs, GaSb, AlSb, AlP, BP, BAs, BeTe, CdSe, the polar faces of CdS, compound contacts on any of these but Si and Ge, hole barriers, interface energies and the effect of changing the face are unchecked.", "properties": {"electron barrier": {"bar": "missed, with an error in a change of 0.42 eV, against a bar of 0.40 and 1.50 for predicting no change, once two partly finished cases are counted", "least_change_taken_as_resolved": "0.45 eV"}}, "failed": {"a barrier's change between two contacts on one III–V crystal": "an error in a change of 0.22 eV, against a bar of 0.40 and 0.17 for predicting no change", "a barrier's change between two nitrides or other such compounds on Si or Ge": "an error in a change of 0.36 eV, against a bar of 0.40 and 0.26 for predicting no change"}}, "notes": ["with one cell, the barrier is that of the arrangement found, and another search could give a different one", "on this polar face the barrier is rough, as the potential's slope in the semiconductor's middle is followed in a straight line to the face", "every interface is clean and at 0 K; the search lets the outer 3 to 4 Å of each crystal mix, which for a reactive metal can take up most or all of the contact, as that may be only 11 Å thick", "the search is short and can miss the lowest arrangement, and the barriers have no image lowering or band bending", "the k-mesh is shifted to leave out the zone's centre, so states at a band's very edge aren't sampled; a negative barrier means that the Fermi level lies in the band, and its size is rough", "VASP supplied the band edges' small steps from the k-mesh to the true extrema, and the spin–orbit shift", "the search could add or remove outer atoms, so the element that meets the contact needn't be the one that usually ends this face"], "caution": "Some of these results are doubtful; see the notes after them.", "electron_barrier_eV": 0.03, "hole_barrier_eV": 2.13, "hse06_band_gap_eV": 2.16, "interface_energy_J_per_m2": 1.37, "interface_energy_with_no_reservoir_J_per_m2": 2.11, "values_are": "means over the cells", "cells_without_a_result": 0, "barrier_standard_error_eV": 0.14, "barrier_standard_error_is": "from the 0.14 eV by which such a contact's cells usually scatter", "chemical_potentials_against_the_elements_eV": {"Cd": -0.81, "S": -0.81, "Ta": -0.69, "Si": -0.35}, "cells": [{"contact_face": "(0001)", "contact_strains_percent": [0.8, 0.8], "area_angstrom2": 60.2, "formula": "Cd27S33Si54Ta28", "electron_barrier_eV": 0.03, "hole_barrier_eV": 2.13, "interface_energy_J_per_m2": 1.37, "rough_electron_barrier_at_the_opposite_face_eV": 0.32, "k_mesh": [4, 4, 1], "largest_force_eV_per_angstrom": 0.109, "relaxation_settled": true, "thickest_mixed_layer_angstrom": 0.7, "contact_atoms": 82, "contact_atoms_over_3.6_angstrom_from_the_semiconductors": 65, "structure_from_the_learned_potential": {"lattice_angstrom": [[8.341, 0.0, 0.0], [-4.17, 7.223, 0.0], [-0.608, -2.294, 45.537]], "species": ["Si", "Si", "Si", "Si", "Si", "Si", "Ta", "Ta", "Ta", "Ta", "Ta", "Ta", "Si", "Si", "Si", "Si", "Si", "Si", "S", "S", "S", "S", "Cd", "Cd", "Cd", "S", "S", "S", "S", "Cd", "Cd", "Cd", "Cd", "S", "S", "S", "S", "Cd", "Cd", "Cd", "Cd", "S", "S", "S", "S", "Cd", "Cd", "Cd", "Cd", "S", "S", "S", "S", "Cd", "Cd", "Cd", "Cd", "S", "S", "S", "S", "Cd", "Cd", "Cd", "Cd", "S", "S", "S", "S", "Cd", "Cd", "Cd", "Cd", "S", "S", "Ta", "S", "S", "S", "Ta", "Ta", "Si", "Ta", "Si", "Si", "Si", "Si", "Si", "Ta", "Si", "Si", "Ta", "Si", "Si", "Si", "Si", "Ta", "Si", "Si", "Si", "Ta", "Ta", "Ta", "Si", "Si", "Si", "Si", "Si", "Si", "Ta", "Ta", "Ta", "Si", "Si", "Si", "Ta", "Ta", "Ta", "Si", "Si", "Si", "Si", "Si", "Si", "Si", "Si", "Si", "Ta", "Ta", "Ta", "Si", "Si", "Si", "Si", "Si", "Si", "Ta", "Ta", "Ta", "Si", "Si", "Si"], "cartesian_positions_angstrom": [[6.785, 2.243, -16.857], [-1.554, 7.062, -16.862], [1.282, 6.956, -16.852], [5.454, 4.55, -16.844], [1.299, 2.128, -16.844], [2.601, 4.664, -16.834], [4.033, 7.004, -16.849], [4.051, 2.182, -16.817], [-0.149, 4.623, -16.812], [1.947, 3.383, -14.708], [6.216, 0.951, -14.699], [-2.296, 5.86, -14.699], [0.59, 1.064, -14.697], [3.314, 5.717, -14.669], [-0.836, 3.345, -14.619], [3.306, 0.955, -14.618], [0.601, 5.852, -14.586], [4.756, 3.446, -14.588], [3.421, 2.494, -12.889], [0.436, 4.204, -12.888], [6.275, 1.067, -12.15], [-2.228, 5.974, -12.147], [3.944, 0.214, -11.298], [4.089, 7.096, -11.249], [-1.788, 3.528, -11.288], [2.087, 3.627, -9.124], [4.154, 0.032, -8.822], [6.282, 3.573, -8.814], [4.142, 7.228, -8.764], [-2.092, 6.001, -8.042], [2.05, 5.883, -8.045], [4.04, 2.503, -8.044], [0.157, 2.482, -8.031], [2.085, 6.019, -5.5], [4.17, 2.408, -5.5], [-2.085, 6.019, -5.5], [0.0, 2.408, -5.5], [0.0, 0.0, -4.666], [-2.085, 3.612, -4.666], [4.17, 0.0, -4.666], [2.085, 3.612, -4.666], [0.0, 0.0, -2.112], [-2.085, 3.612, -2.112], [4.17, 0.0, -2.112], [2.085, 3.612, -2.112], [2.085, 6.019, -1.277], [4.17, 2.408, -1.277], [-2.085, 6.019, -1.277], [0.0, 2.408, -1.277], [2.085, 6.019, 1.277], [4.17, 2.408, 1.277], [-2.085, 6.019, 1.277], [0.0, 2.408, 1.277], [0.0, 0.0, 2.112], [-2.085, 3.612, 2.112], [4.17, 0.0, 2.112], [2.085, 3.612, 2.112], [0.0, 0.0, 4.666], [-2.085, 3.612, 4.666], [4.17, 0.0, 4.666], [2.085, 3.612, 4.666], [2.085, 6.019, 5.5], [4.17, 2.408, 5.5], [-2.085, 6.019, 5.5], [0.0, 2.408, 5.5], [0.11, 2.326, 8.014], [4.362, 2.524, 8.055], [-2.098, 6.053, 8.063], [1.944, 5.943, 8.174], [4.081, 0.15, 8.798], [4.13, 7.134, 8.799], [2.151, 3.465, 8.888], [-1.858, 3.655, 8.928], [-0.43, 4.364, 10.986], [7.208, 0.406, 11.043], [1.37, 5.918, 11.406], [2.924, 3.907, 11.312], [3.921, 0.724, 11.372], [-2.871, 5.939, 12.197], [3.418, 2.326, 13.322], [-0.683, 4.625, 13.432], [0.651, 7.191, 13.478], [3.358, 7.213, 13.46], [2.01, 4.656, 13.496], [0.63, 2.361, 13.485], [6.215, 2.266, 13.486], [1.878, 0.285, 13.61], [4.973, 4.346, 13.618], [-0.761, 7.12, 15.622], [2.023, 2.397, 15.621], [4.82, 2.234, 15.62], [3.433, 4.73, 15.635], [0.684, 4.67, 15.647], [1.986, 7.179, 15.653], [-2.108, 4.793, 15.663], [-3.549, 7.058, 15.665], [-0.749, 2.312, 15.71], [-1.505, 5.941, 17.835], [6.818, 1.1, 17.838], [2.673, 3.522, 17.824], [1.337, 5.922, 17.824], [1.334, 1.111, 17.798], [5.511, 3.513, 17.796], [4.17, 1.102, 17.824], [0.025, 3.524, 17.842], [4.181, 5.91, 17.838], [-2.175, 7.079, 19.994], [6.169, 2.263, 19.992], [2.003, 4.662, 19.998], [3.423, 2.311, 20.001], [-0.746, 4.72, 20.0], [3.421, 7.126, 19.998], [0.676, 7.187, 20.0], [0.68, 2.363, 19.996], [4.854, 4.771, 19.995], [-0.747, 7.127, 22.168], [-0.747, 2.312, 22.167], [3.426, 4.719, 22.168], [2.002, 2.37, 22.174], [-2.167, 4.777, 22.178], [2.001, 7.184, 22.175], [0.679, 4.664, 22.176], [-3.493, 7.069, 22.175], [4.85, 2.254, 22.176], [-1.506, 5.926, 24.343], [6.835, 1.109, 24.347], [2.668, 3.514, 24.348], [1.342, 5.921, 24.352], [1.34, 1.106, 24.347], [5.51, 3.513, 24.353], [4.186, 1.108, 24.35], [0.018, 3.511, 24.346], [4.184, 5.923, 24.35], [-2.155, 7.072, 26.533], [6.174, 2.257, 26.537], [2.001, 4.659, 26.524], [3.418, 2.304, 26.526], [-0.744, 4.718, 26.504], [3.431, 7.129, 26.522], [0.679, 7.18, 26.533], [0.669, 2.363, 26.536], [4.849, 4.776, 26.525]]}, "structure_relaxed_in_r2scan": {"lattice_angstrom": [[8.341, 0.0, 0.0], [-4.17, 7.223, 0.0], [-0.614, -2.288, 45.592]], "species": ["Si", "Si", "Si", "Si", "Si", "Si", "Ta", "Ta", "Ta", "Ta", "Ta", "Ta", "Si", "Si", "Si", "Si", "Si", "Si", "S", "S", "S", "S", "Cd", "Cd", "Cd", "S", "S", "S", "S", "Cd", "Cd", "Cd", "Cd", "S", "S", "S", "S", "Cd", "Cd", "Cd", "Cd", "S", "S", "S", "S", "Cd", "Cd", "Cd", "Cd", "S", "S", "S", "S", "Cd", "Cd", "Cd", "Cd", "S", "S", "S", "S", "Cd", "Cd", "Cd", "Cd", "S", "S", "S", "S", "Cd", "Cd", "Cd", "Cd", "S", "S", "Ta", "S", "S", "S", "Ta", "Ta", "Si", "Ta", "Si", "Si", "Si", "Si", "Si", "Ta", "Si", "Si", "Ta", "Si", "Si", "Si", "Si", "Ta", "Si", "Si", "Si", "Ta", "Ta", "Ta", "Si", "Si", "Si", "Si", "Si", "Si", "Ta", "Ta", "Ta", "Si", "Si", "Si", "Ta", "Ta", "Ta", "Si", "Si", "Si", "Si", "Si", "Si", "Si", "Si", "Si", "Ta", "Ta", "Ta", "Si", "Si", "Si", "Si", "Si", "Si", "Ta", "Ta", "Ta", "Si", "Si", "Si"], "cartesian_positions_angstrom": [[6.766, 2.236, -16.878], [-1.58, 7.044, -16.892], [1.316, 6.966, -16.881], [5.479, 4.551, -16.868], [1.319, 2.122, -16.873], [2.588, 4.67, -16.864], [4.039, 7.004, -16.874], [4.074, 2.165, -16.808], [-0.162, 4.638, -16.807], [1.949, 3.384, -14.722], [6.213, 0.961, -14.703], [-2.294, 5.848, -14.708], [0.579, 1.06, -14.697], [3.319, 5.728, -14.673], [-0.833, 3.314, -14.642], [3.309, 0.911, -14.631], [0.584, 5.893, -14.594], [4.752, 3.482, -14.617], [3.438, 2.452, -12.897], [0.427, 4.267, -12.901], [6.295, 1.077, -12.113], [-2.244, 5.986, -12.117], [3.964, 0.186, -11.332], [4.096, 7.118, -11.221], [-1.856, 3.542, -11.332], [2.088, 3.622, -9.107], [4.156, 0.026, -8.838], [6.275, 3.577, -8.829], [4.146, 7.225, -8.738], [-2.082, 5.997, -8.047], [2.044, 5.892, -8.056], [4.055, 2.49, -8.057], [0.131, 2.485, -8.044], [2.085, 6.019, -5.5], [4.17, 2.408, -5.5], [-2.085, 6.019, -5.5], [0.0, 2.408, -5.5], [0.0, 0.0, -4.666], [-2.085, 3.612, -4.666], [4.17, 0.0, -4.666], [2.085, 3.612, -4.666], [0.0, 0.0, -2.112], [-2.085, 3.612, -2.112], [4.17, 0.0, -2.112], [2.085, 3.612, -2.112], [2.085, 6.019, -1.277], [4.17, 2.408, -1.277], [-2.085, 6.019, -1.277], [0.0, 2.408, -1.277], [2.085, 6.019, 1.277], [4.17, 2.408, 1.277], [-2.085, 6.019, 1.277], [0.0, 2.408, 1.277], [0.0, 0.0, 2.112], [-2.085, 3.612, 2.112], [4.17, 0.0, 2.112], [2.085, 3.612, 2.112], [0.0, 0.0, 4.666], [-2.085, 3.612, 4.666], [4.17, 0.0, 4.666], [2.085, 3.612, 4.666], [2.085, 6.019, 5.5], [4.17, 2.408, 5.5], [-2.085, 6.019, 5.5], [0.0, 2.408, 5.5], [0.118, 2.291, 8.003], [4.381, 2.511, 8.028], [-2.103, 6.033, 8.04], [1.95, 5.917, 8.103], [4.096, 0.125, 8.775], [4.121, 7.092, 8.848], [2.157, 3.442, 8.89], [-1.843, 3.631, 8.938], [-0.457, 4.359, 10.991], [7.182, 0.432, 11.039], [1.345, 5.919, 11.446], [2.953, 3.941, 11.271], [3.862, 0.728, 11.329], [-2.9, 5.951, 12.188], [3.427, 2.324, 13.327], [-0.704, 4.605, 13.466], [0.683, 7.19, 13.476], [3.378, 7.239, 13.484], [1.975, 4.675, 13.491], [0.666, 2.361, 13.496], [6.191, 2.278, 13.494], [1.874, 0.274, 13.602], [4.971, 4.358, 13.607], [-0.752, 7.14, 15.624], [2.009, 2.378, 15.631], [4.833, 2.254, 15.623], [3.416, 4.713, 15.635], [0.667, 4.659, 15.643], [1.996, 7.189, 15.644], [-2.122, 4.805, 15.648], [-3.541, 7.047, 15.652], [-0.745, 2.311, 15.699], [-1.518, 5.93, 17.834], [6.806, 1.109, 17.837], [2.656, 3.52, 17.826], [1.343, 5.923, 17.828], [1.331, 1.102, 17.825], [5.509, 3.524, 17.822], [4.189, 1.103, 17.821], [0.041, 3.522, 17.838], [4.192, 5.917, 17.836], [-2.174, 7.062, 20.011], [6.166, 2.255, 20.004], [1.999, 4.652, 20.008], [3.425, 2.312, 20.001], [-0.747, 4.721, 20.013], [3.422, 7.129, 20.012], [0.678, 7.194, 20.005], [0.68, 2.375, 20.005], [4.849, 4.785, 20.012], [-0.746, 7.126, 22.18], [-0.747, 2.311, 22.174], [3.424, 4.72, 22.184], [1.995, 2.369, 22.185], [-2.177, 4.78, 22.193], [1.993, 7.188, 22.189], [0.682, 4.657, 22.191], [-3.484, 7.07, 22.189], [4.85, 2.251, 22.186], [-1.514, 5.934, 24.369], [6.826, 1.115, 24.368], [2.658, 3.519, 24.371], [1.337, 5.926, 24.375], [1.339, 1.108, 24.375], [5.511, 3.511, 24.376], [4.193, 1.102, 24.368], [0.021, 3.503, 24.368], [4.19, 5.919, 24.368], [-2.158, 7.078, 26.565], [6.164, 2.241, 26.567], [1.992, 4.651, 26.541], [3.417, 2.31, 26.546], [-0.744, 4.72, 26.527], [3.432, 7.129, 26.542], [0.684, 7.194, 26.562], [0.668, 2.359, 26.566], [4.855, 4.788, 26.539]]}}], "notes_on_the_results": {"notes": ["in cell 1 the two interfaces together are rich in the semiconductor's anions, as the search could choose among a face's endings and add atoms; a real contact with fewer to draw on could have another barrier", "at electron barriers under 0.18 eV the Fermi level is inside r²SCAN's own conduction band, whose electrons may hold the barrier up", "the search could add or remove atoms at the chemical potentials given, as if from a reservoir, and the interface energy includes what that gained; had the two crystals been their only source, with pure elements left over, the same cells would give 2.11 J/m², or less if those elements reacted in turn", "the calculated gap is 0.2 to 0.4 eV narrower than the measured one"]}, "run_times": ["structure search with the learned potential PET-MAD (142 atoms): 603 s on 16 vCPUs (Intel Xeon).", "r²SCAN relaxation in our DFT code (142 atoms): 109 s on 16 vCPUs (AMD EPYC).", "r²SCAN single point in our DFT code (142 atoms): 989 s on 16 vCPUs (AMD EPYC)."]}